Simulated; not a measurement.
{"formula": "Hf2TiO6", "space_group": "P4_2/mnm", "property": "relaxed structure and formation energy", "method": {"name": "r²SCAN", "program": "dft", "known_error": "On oxides and halides in our tests, it missed measured formation enthalpies by 0.07 eV per atom and volumes by 1% on average. Its competing phases and elements may have used any of our builds. Put on one zero, their energies agreed within 0.13 meV per atom in nine of ten, but about one magnetic run in fifty ended in another state."}, "notes": ["A learned potential took the relaxation's first steps, and DFT finished it. No distortion of lower symmetry was looked for, except any that an order of spins or orbitals brings, so the crystal may be unstable against one.", "The values with spin–orbit coupling rest on a further run, with no atom moved. All the others leave it out.", "The hull is built from a list of measured and predicted phases of these elements, in the same method. Most of those were relaxed by a learned potential and then loosely by DFT, which in a few left the potential's cell as it was.", "In our tests the cohesive energies of 22 transition metals missed by 0.4 eV per atom on average, and a compound carries its elements' errors in proportion.", "A label such as O1 counts that element's sites, in the structure's order.", "The formation energy is relative to hcp Hf, ω-Ti (lower in r²SCAN than its usual form) and O₂ molecules.", "Our list of phases has no other structure of this formula, so none was compared.", "In a wide-gap oxide of Ti, V, Nb, Ta, Mo or W, the gap in r²SCAN is typically 0 to 15% below the measured edge of absorption, by our tests."], "structure": {"cell": {"a": 4.756, "c": 9.4}, "sites": [["Hf", "4e", 0, 0, 0.3329], ["Ti", "2a", 0, 0, 0], ["O", "4f", 0.2956, 0.2956, 0], ["O", "8j", 0.3089, 0.3089, 0.3411]], "relaxed_in": "r²SCAN", "before_relaxation": {"source": "a calculated one from the Alexandria database", "space_group": "P4_2/mnm", "cell": {"a": 4.789, "c": 9.434}, "sites": [["Hf", "4e", 0, 0, 0.3328], ["Ti", "2a", 0, 0, 0], ["O", "4f", 0.297, 0.297, 0], ["O", "8j", 0.3086, 0.3086, 0.3405]]}}, "values": {"formation_energy_eV_per_atom": -3.593, "energy_above_hull_meV_per_atom": 50, "cohesive_energy_eV_per_atom": 7.42, "band_gap_eV": 3.07, "gap_is_direct": true, "least_direct_gap_eV": 3.07, "density_g_per_cm3": 7.82, "volume_Å3_per_atom": 11.81, "magnetic_order": "none", "formation_energy_with_spin_orbit_eV_per_atom": -3.591, "band_gap_with_spin_orbit_eV": 3.07, "least_direct_gap_with_spin_orbit_eV": 3.07, "dimensions_of_bonding": 3, "is_polar": false, "nearest_neighbours_Å": {"Ti–O": 1.97, "Hf–O": 2.08}, "neighbours": {"Hf": "6 O (4 at 2.08 and 2 at 2.09 Å) [HfO₆ octahedron, angles 76 to 101°]", "Ti": "6 O (4 at 1.97 and 2 at 1.99 Å) [TiO₆ octahedron, angles 81 to 99°]", "O1": "1 Ti at 1.99 Å and 2 Hf at 2.09 Å", "O2": "1 Ti at 1.97 Å and 2 Hf at 2.08 Å"}, "shortest_distances_of_other_pairs_Å": {"Hf–Ti": 3.13, "Hf–Hf": 3.14}, "lowest_mixture_of_other_formulas": [{"formula": "HfO2", "space_group": "P2_1/c", "share_of_atoms": 0.667, "formation_energy_eV_per_atom": -3.802, "structure_is_from": "the Materials Project"}, {"formula": "TiO2", "space_group": "I4_1/amd", "share_of_atoms": 0.333, "formation_energy_eV_per_atom": -3.326, "structure_is_from": "the Materials Project"}], "energy_above_that_mixture_meV_per_atom": 50}, "notes_on_the_results": {"notes": ["Through its 6 O, Hf shares edges with 1 Hf and 1 Ti, and corners with 4 Hf (Hf–O–Hf 126°) and 4 Ti. Through its 6 O, Ti shares edges with 2 Hf, and corners with 8 Hf.", "The TiO₂ in the mixture lies 14 meV per atom below its usual form, which is in space group P4_2/mnm (COD 9001681).", "The relaxed crystal is itself among the listed phases, one from Alexandria.", "No moments survive from a start with parallel spins.", "The band gap is direct, at Γ. The conduction bands are as low at a point near k = (0.25, 0, 0), to within 0.01 eV. Here k is in the reciprocal axes of the conventional cell."]}, "run_times": {"relaxation_and_ground_state": ["The learned potential PET-MAD, first guess at the structure, which DFT may not use (18 atoms): 12 s on 4 vCPUs (AMD EPYC).", "r²SCAN single point, 3 runs (18 atoms): from 7 s (75 k-points, spin-polarised) to 11 s (192 k-points) on 4 vCPUs, summing to 26 s.", "r²SCAN relaxation (18 atoms, 75 k-points, 5 steps): 10 s on 4 vCPUs (AMD EPYC 9R45).", "r²SCAN single point with band energies, 3 runs (18 atoms, 75 k-points): from 8 s (bands at 10 k-points) to 28 s (bands at 46 k-points) on 4 vCPUs, summing to 46 s.", "r²SCAN+SOC single point with band energies (18 atoms, 36 k-points, bands at 11 k-points): 29 s on 4 vCPUs (Intel Xeon 6975P-C).", "Together these used 8.2 vCPU-minutes."]}}